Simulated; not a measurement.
{"formula": "Na2AgICl6", "space_group": "P1", "property": "Bader charges", "method": {"name": "r²SCAN+rVV10, with Bader's analysis of the density", "program": "our DFT code", "known_error": "In our tests on over 100 crystals, our DFT code's and VASP's mean charges of an element differed by 0.01 e in the median, and by about 0.3 e at most, in perchlorates, where our DFT code's match a calculation with all the electrons."}, "notes": ["Sites are numbered by element in the order of the structure's list, and are given only where an element's atoms differ by 0.05 e or more.", "A Bader charge is not an oxidation state: in a salt it's usually smaller, and in an alloy it also counts how the atoms share the space.", "Our own script averages the atoms' charges, and gives any maximum of the density on a bond between two like atoms of a non-metal or metalloid to those atoms.", "The values leave out spin–orbit coupling.", "The remaining notes are on the crystal's structure and ground state.", "r²SCAN+rVV10 puts Cu's and Ag's filled d levels too high, so such a compound's gap is typically 1 to 2 eV too narrow, and can close."], "caution": "The crystal's structure or ground state is in some doubt; see the notes after the results.", "structure": {"cell": {"a": 6.89, "b": 6.647, "c": 7.404, "alpha": 84.75, "beta": 66.13, "gamma": 62.72}, "sites": [["Na", "1a", 0, 0, 0], ["Na", "1a", 0.0927, 0.4712, 0.4707], ["Ag", "1a", 0.4536, 0.7733, 0.42], ["I", "1a", 0.4459, 0.272, 0.9182], ["Cl", "1a", 0.0646, 0.8063, 0.6605], ["Cl", "1a", 0.2213, 0.0992, 0.2009], ["Cl", "1a", 0.3333, 0.127, 0.6869], ["Cl", "1a", 0.5497, 0.4091, 0.1684], ["Cl", "1a", 0.6641, 0.437, 0.6484], ["Cl", "1a", 0.8607, 0.7277, 0.2423]], "relaxed_in": "r²SCAN+rVV10", "starting_structure": "a calculated one from the Alexandria database"}, "values": {"mean_charges_e": {"Na": 0.89, "Ag": 0.64, "I": 1.08, "Cl": -0.58}, "charges_of_unlike_sites_e": {"Cl1": -0.71, "Cl2": -0.54, "Cl3": -0.51, "Cl4": -0.54, "Cl5": -0.48, "Cl6": -0.72}, "mean_basin_volumes_Å3": {"Na": 9.8, "Ag": 19.4, "I": 28.3, "Cl": 33.0}}, "ground_state": {"method": "r²SCAN+rVV10", "program": "our DFT code", "energy_above_hull_meV_per_atom": 70, "magnetic_order": "none"}, "notes_on_the_results": {"notes": ["The basins leave out 3% of the cell, where the density is under 0.001 electrons per bohr³.", "The remaining notes are on the crystal's structure and ground state.", "The crystal's relaxation moved far from the starting structure."]}, "run_times": {"this_property": ["Our DFT code, r²SCAN+rVV10 single point with Bader charges (10 atoms, 180 k-points): 37 s on 16 vCPUs (Intel Xeon)."]}}